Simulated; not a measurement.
{"formula": "Y2O2Te", "space_group": "I4/mmm", "property": "point defect", "of": {"defect": "Cl on O's site"}, "method": {"name": "r²SCAN supercell at one k-point, searched from several starting structures in PBEsol, corrected for its size, and set against HSE06's band edges", "program": "VASP 6.6.1, with our DFT code for the band edges and the permittivity, and pydefect 0.10.1 for the correction"}, "notes": ["Charges from +1 to −1 were calculated, in a supercell of 60 atoms whose images lie 11.1 Å apart. There, at one mean-value k-point, away from Γ, VASP relaxed ten defect structures with PBEsol, and then, with r²SCAN, the best at each charge that the defect held. A relaxation stops, often at its first step in the second functional, once it is predicted to gain under 4 meV more in the first or 8 meV in the second, and that gain is counted. One that runs out of steps may have up to 50 meV left. The size correction (after Kumagai and Oba) uses a static permittivity of 14 to 28 by axis.", "Cl₂ and O₂ are taken as no richer than at 1000 K and 1 bar, and all else is at 0 K.", "Only the nearest neighbours are listed, so longer bonds may be left out.", "The remaining notes are on the crystal's structure and ground state.", "The gap in r²SCAN is typically 20 to 30% too narrow, by our tests."], "caution": "Some of these results are doubtful; see the notes after them.", "structure": {"cell": {"a": 3.924, "c": 12.464}, "sites": [["Y", "4e", 0, 0, 0.3367], ["O", "4d", 0, 0.5, 0.25], ["Te", "2a", 0, 0, 0]], "relaxed_in": "r²SCAN", "starting_structure": "a calculated one from the Materials Project"}, "values": {"host_band_gap_eV": 1.65, "stable_charges": [1, 0], "transition_levels": [{"charges": "+1/0", "above_valence_band_eV": 1.6, "below_conduction_band_eV": 0.05, "kind": "shallow donor"}], "formation_energy_with_fermi_level_at_valence_band_top_eV": {"+1": 0.39, "0": 1.99}, "formation_energy_with_fermi_level_in_mid_gap_eV": 1.21, "growth_for_these_energies": {"favours_the_defect": "most", "chemical_potentials_from_elements_at_0_K_eV": {"Cl": -3.5, "O": -6.34}, "in_equilibrium_with": ["solid YTe (structure by analogy)", "solid YOCl from the Materials Project"]}}, "ground_state": {"method": "r²SCAN", "program": "our DFT code", "energy_above_hull_meV_per_atom": 0, "magnetic_order": "none"}, "notes_on_the_results": {"notes": ["Aligned by the mean electrostatic potential, HSE06's valence-band top lies 0.23 eV below r²SCAN's, and its conduction-band bottom 0.01 eV below r²SCAN's, whose gap is 1.43 eV with the supercell's settings. These values leave out spin–orbit coupling, which narrows the ground state's gap by 0.02 eV. Unless it is said below, a deep level stays put while those edges move, so its depth changes by that edge's shift.", "The level (+1/0) is shallow: no deeper state of its electron was found by a search that began in PBEsol, and a hydrogen-like model with a calculated band mass of 1.7 free-electron masses binds it by roughly 0.047 eV.", "At a charge of +1, it has 4 Y at 2.56 Å and 4 O at 2.79 Å, where O had 4 Y at 2.24 Å and 4 O at 2.77 Å.", "At a charge of −1 the extra electrons spread widely from each of the search's usual starting structures that settled in PBEsol, whose conduction band lies too low. So four distorted starting structures were relaxed again at a k-point where that band lies 0.23 eV higher. None gave a settled structure with those electrons localised in the gap. A DX centre isn't ruled out."], "on_the_method": {"known_error": "Twenty donors' levels were 0.15 eV from measured ones on average, but the seven deeper than 0.1 eV were 0.4 off and the worst 1.4; formation energies were 0.5 eV off for Schottky and Frenkel pairs, nearly all in halides, and a like calculation of neutral oxygen vacancies was 0.8 eV off."}}, "run_times": {"this_property": ["Our DFT code, r²SCAN single point (5 atoms, 100 k-points): 4 s on 4 vCPUs (AMD EPYC).", "Our DFT code, HSE06 single point with band energies (5 atoms, 147 k-points, bands at 4 k-points): 6.1 min on 16 vCPUs (AMD EPYC).", "Our DFT code, r²SCAN single point with band energies (5 atoms, 243 k-points, bands at 4 k-points): 5 s on 4 vCPUs (AMD EPYC).", "Our DFT code, r²SCAN DFPT Γ-point phonons, permittivity and Born charges with their ground state (5 atoms, 147 k-points, further k-points of its own for the field's response): 34 s on 4 vCPUs (AMD EPYC).", "pydefect, finite-size charge corrections, 9 runs: 2 to 5 s each on 4 vCPUs, summing to 21 s.", "Its runs, timed or not, include those on the perfect crystal, and any on an element, but not those behind its hull of competing phases."]}}